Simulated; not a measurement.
{"formula": "Sc3Mg2Ir", "space_group": "Cmmm", "property": "Mössbauer parameters", "of": {"nucleus": "193Ir"}, "method": {"name": "r²SCAN", "program": "dft", "known_error": "These runs use's own PAW data, which differ from the ground state's."}, "notes": ["Spin–orbit coupling is left out, which can move the gradients at and beside Ir. In our tests it moved some heavy elements' by next to nothing, and Bi's in Bi₂Se₃ by over half."], "values": {"sites": {"Ir": {"isomer_shift_mm_per_s": 1.83, "quadrupole_splitting_mm_per_s": 1.04, "Vzz_1e21_V_per_m2": 6.71, "asymmetry": 0.18, "Vzz_axis": "along b"}}}, "structure": {"cell": {"a": 4.731, "b": 14.149, "c": 7.384}, "sites": [["Sc", "4k", 0, 0, 0.2767], ["Sc", "8n", 0, 0.3244, 0.2875], ["Mg", "2b", 0.5, 0, 0], ["Mg", "2c", 0.5, 0, 0.5], ["Mg", "4i", 0, 0.1656, 0], ["Ir", "4j", 0, 0.1585, 0.5]], "relaxed_in": "r²SCAN", "starting_structure": "a calculated one from the Alexandria database"}, "ground_state": {"method": "r²SCAN", "program": "dft", "energy_above_hull_meV_per_atom": 29, "magnetic_order": "none"}, "notes_on_the_results": {"notes": ["The parameters are for atoms at rest. Velocities are for the γ ray of 73 keV. The splitting has the sign of eQVzz, for the ground level's tabulated quadrupole moment Q of +751 mb (Stone, IAEA, INDC(NDS)-0833, 2021).", "By Löwdin's projections in the DFT code, Ir's d orbitals hold 8.15 electrons, and dxy + dx²−y² − (dxz + dyz)/2 − dz² is +0.01, with z along the axis of Vzz. These counts move charge from anions to cations, so they compare only between sites with like neighbours, and to about 0.03 electron. A positive imbalance makes Vzz more positive, but uneven p orbitals, which aren't counted, often outweigh it.", "The isomer shift is against Ir metal, from the density at the nucleus by a straight line that is fitted to the measured shifts of 7 sites. So few sites make the known error itself unsure, and five of them are complex ions, which we calculated in salts of our own choice."]}, "run_times": {"this_property": ["r²SCAN single point with electric field gradients (12 atoms, 750 k-points): 2.3 min on 4 vCPUs (Intel Xeon).", "r²SCAN single point with electric field gradients on a coarser k-mesh as a check (12 atoms, 384 k-points): 55 s on 4 vCPUs (Intel Xeon).", "r²SCAN single point (12 atoms, 384 k-points): 15 s on 16 vCPUs (AMD EPYC).", "Together these used 17 vCPU-minutes."]}}